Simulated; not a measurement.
{"material": "amorphous La₀.₅Ta₀.₅O₁.₂₂N₀.₅₂ on GaN", "family": "amorphous insulators on GaN and silicon carbide", "design": {"channel": "GaN", "host": "Ta", "guest": "La", "share": 0.5, "nitrogen": 0.3}, "what": "one periodic stack of amorphous La₀.₅Ta₀.₅O₁.₂₂N₀.₅₂ and GaN(0001), with two interfaces", "formula": "Ga120La19Ta19H18N142O52", "method": "Quenched from the melt with the learned potential PET-MAD, and partly relaxed in r²SCAN with the channel's inner planes held. The barriers use this stack's line-up, HSE06 edges for the channel, and dielectric-dependent PBE0 edges for the vibrating glass. The channel is two mirrored halves, whose backs are capped with hydrogen and face each other across a gap.", "check_against_measurements": {"summary": "Barriers for holes were compared with 18 photoemission values from three groups, mostly of simple oxides on GaN. A change of insulator within one group's values was 0.63 eV off, against 1.03 eV for predicting no change, but among the metal oxides alone it was hardly better than predicting no change. Barriers for electrons failed the same check (1.6 eV off, no better than no change), and oxynitrides, the interface's own dipole and the other properties are unchecked.", "properties": {"barrier for holes": {"bar": "missed, with an error in a change of 0.63 eV, where 0.5 was allowed and predicting no change gives 1.03", "least_change_taken_as_resolved": "0.65 eV"}}, "failed": {"barrier for electrons": "an error in a change of 1.63 eV, against a bar of 0.50 and 1.60 for predicting no change"}}, "known_limit": "Against 12 measured cases on GaN and SiC, ten of this method's conduction edges were within about 0.8 eV, as often high as low. MgO's was about 3 eV too low, and that of an oxide of Al and Ti 1.5 eV too high. So a change in the barrier for electrons between insulators was no better than predicting none.", "caveats": ["By our own rule, a cell is partly crystallised if its cations' strongest Bragg peak is over half a perfect crystal's. Glassy ones have 0.15 to 0.4 of it, and some lie between.", "The hybrid's gaps of these glasses can miss those of real films by about 2 eV either way. Silica's is 9.9 eV against a measured 8.9 (Afanas'ev and Stesmans, 2000), and MgO's barriers on GaN are 2.3 eV for holes and 0.1 for electrons, against a measured 1.2 and 2.8 (Supardan and colleagues, 2019)."], "against_photoemission": "This very pair wasn't compared. In the check's La₂O₃ on GaN, the barrier for holes is 0.97 eV below one group's measured value. In the check's Ta₂O₅ on GaN, the insulator's conduction edge over the channel's valence edge is 0.78 eV above one group's measured value, and the barrier for holes is 0.44 eV above one group's measured value. Nitrogen moves the valence edge, and this design may miss by another amount.", "quench_ps": 13.8, "partly_crystallised": false, "strongest_bragg_peak_of_the_cations": 0.319, "barriers_ev": {"electrons": 0.756, "holes": 0.337}, "r2scan_gap_at_one_k_point_ev": 2.209, "largest_force_left_ev_angstrom": 0.052, "structure_from_learned_potential": {"lattice_angstrom": [[9.567, 5.524, 0.0], [-9.567, 5.524, 0.0], [0.0, 0.0, 47.795]], "sites_fractional": [["Ga", 0.0025, 0.5055, 0.5888], ["Ga", 0.1709, 0.831, 0.587], ["Ga", 0.0048, 0.0006, 0.5865], ["Ga", 0.1691, 0.336, 0.59], ["Ga", 0.3349, 0.6645, 0.5861], ["Ga", 0.3334, 0.1663, 0.5866], ["Ga", 0.4977, 0.4964, 0.5872], ["Ga", 0.667, 0.8331, 0.5794], ["Ga", 0.5018, 0.0014, 0.5862], ["Ga", 0.666, 0.3322, 0.5865], ["Ga", 0.8329, 0.6635, 0.5888], ["Ga", 0.8367, 0.169, 0.5858], ["N", 0.1688, 0.6662, 0.5732], ["N", 0.3343, 0.9998, 0.5732], ["N", 0.1683, 0.1695, 0.5739], ["N", 0.335, 0.4988, 0.5732], ["N", 0.5025, 0.8365, 0.5724], ["N", 0.4992, 0.332, 0.5732], ["N", 0.6668, 0.665, 0.5739], ["N", 0.8371, 0.9998, 0.5734], ["N", 0.6687, 0.1667, 0.5734], ["N", 0.8327, 0.4988, 0.5741], ["N", 0.0001, 0.8291, 0.5747], ["N", 0.0032, 0.3381, 0.5749], ["Ga", 0.1663, 0.6663, 0.5327], ["Ga", 0.333, 0.9999, 0.5325], ["Ga", 0.1676, 0.1683, 0.533], ["Ga", 0.3331, 0.4992, 0.5329], ["Ga", 0.4984, 0.8337, 0.5315], ["Ga", 0.4997, 0.3329, 0.5326], ["Ga", 0.6667, 0.6641, 0.5321], ["Ga", 0.8357, 0.0017, 0.5317], ["Ga", 0.6668, 0.1669, 0.5325], ["Ga", 0.8338, 0.4997, 0.5331], ["Ga", 1.0, 0.8321, 0.5332], ["Ga", 0.0019, 0.3355, 0.5335], ["N", 0.0, 0.5, 0.5193], ["N", 0.1667, 0.8333, 0.5193], ["N", 0.0, 0.0, 0.5193], ["N", 0.1667, 0.3333, 0.5193], ["N", 0.3333, 0.6667, 0.5193], ["N", 0.3333, 0.1667, 0.5193], ["N", 0.5, 0.5, 0.5193], ["N", 0.6667, 0.8333, 0.5193], ["N", 0.5, 0.0, 0.5193], ["N", 0.6667, 0.3333, 0.5193], ["N", 0.8333, 0.6667, 0.5193], ["N", 0.8333, 0.1667, 0.5193], ["Ga", 0.0, 0.5, 0.4784], ["Ga", 0.1667, 0.8333, 0.4784], ["Ga", 0.0, 0.0, 0.4784], ["Ga", 0.1667, 0.3333, 0.4784], ["Ga", 0.3333, 0.6667, 0.4784], ["Ga", 0.3333, 0.1667, 0.4784], ["Ga", 0.5, 0.5, 0.4784], ["Ga", 0.6667, 0.8333, 0.4784], ["Ga", 0.5, 0.0, 0.4784], ["Ga", 0.6667, 0.3333, 0.4784], ["Ga", 0.8333, 0.6667, 0.4784], ["Ga", 0.8333, 0.1667, 0.4784], ["N", 0.1667, 0.6667, 0.465], ["N", 0.3333, 1.0, 0.465], ["N", 0.1667, 0.1667, 0.465], ["N", 0.3333, 0.5, 0.465], ["N", 0.5, 0.8333, 0.465], ["N", 0.5, 0.3333, 0.465], ["N", 0.6667, 0.6667, 0.465], ["N", 0.8333, 1.0, 0.465], ["N", 0.6667, 0.1667, 0.465], ["N", 0.8333, 0.5, 0.465], ["N", 0.0, 0.8333, 0.465], ["N", 1.0, 0.3333, 0.465], ["Ga", 0.1667, 0.6667, 0.424], ["Ga", 0.3333, 1.0, 0.424], ["Ga", 0.1667, 0.1667, 0.424], ["Ga", 0.3333, 0.5, 0.424], ["Ga", 0.5, 0.8333, 0.424], ["Ga", 0.5, 0.3333, 0.424], ["Ga", 0.6667, 0.6667, 0.424], ["Ga", 0.8333, 1.0, 0.424], ["Ga", 0.6667, 0.1667, 0.424], ["Ga", 0.8333, 0.5, 0.424], ["Ga", 0.0, 0.8333, 0.424], ["Ga", 1.0, 0.3333, 0.424], ["N", 0.0, 0.5, 0.4106], ["N", 0.1667, 0.8333, 0.4106], ["N", 0.0, 0.0, 0.4106], ["N", 0.1667, 0.3333, 0.4106], ["N", 0.3333, 0.6667, 0.4106], ["N", 0.3333, 0.1667, 0.4106], ["N", 0.5, 0.5, 0.4106], ["N", 0.6667, 0.8333, 0.4106], ["N", 0.5, 0.0, 0.4106], ["N", 0.6667, 0.3333, 0.4106], ["N", 0.8333, 0.6667, 0.4106], ["N", 0.8333, 0.1667, 0.4106], ["Ga", 0.0, 0.5, 0.3697], ["Ga", 0.1667, 0.8333, 0.3697], ["Ga", 0.0, 0.0, 0.3697], ["Ga", 0.1667, 0.3333, 0.3697], ["Ga", 0.3333, 0.6667, 0.3697], ["Ga", 0.3333, 0.1667, 0.3697], ["Ga", 0.5, 0.5, 0.3697], ["Ga", 0.6667, 0.8333, 0.3697], ["Ga", 0.5, 0.0, 0.3697], ["Ga", 0.6667, 0.3333, 0.3697], ["Ga", 0.8333, 0.6667, 0.3697], ["Ga", 0.8333, 0.1667, 0.3697], ["N", 0.1667, 0.6667, 0.3563], ["N", 0.3333, 1.0, 0.3563], ["N", 0.1667, 0.1667, 0.3563], ["N", 0.3333, 0.5, 0.3563], ["N", 0.5, 0.8333, 0.3563], ["N", 0.5, 0.3333, 0.3563], ["N", 0.6667, 0.6667, 0.3563], ["N", 0.8333, 1.0, 0.3563], ["N", 0.6667, 0.1667, 0.3563], ["N", 0.8333, 0.5, 0.3563], ["N", 0.0, 0.8333, 0.3563], ["N", 1.0, 0.3333, 0.3563], ["H", 0.3333, 1.0, 0.3349], ["H", 0.1667, 0.1667, 0.3349], ["H", 0.3333, 0.5, 0.3349], ["H", 0.5, 0.8333, 0.3349], ["H", 0.6667, 0.6667, 0.3349], ["H", 0.6667, 0.1667, 0.3349], ["H", 0.8333, 0.5, 0.3349], ["H", 0.0, 0.8333, 0.3349], ["H", 1.0, 0.3333, 0.3349], ["Ga", 0.0045, 0.5069, 0.9983], ["Ga", 0.1766, 0.8425, 0.999], ["Ga", 0.9923, 0.9929, 0.9986], ["Ga", 0.1533, 0.3226, 0.0005], ["Ga", 0.3509, 0.671, 0.9997], ["Ga", 0.3468, 0.1942, 0.9974], ["Ga", 0.5059, 0.5139, 0.0006], ["Ga", 0.6456, 0.8178, 0.0002], ["Ga", 0.5003, 0.0043, 0.0002], ["Ga", 0.6702, 0.3336, 0.0042], ["Ga", 0.8165, 0.651, 0.0008], ["Ga", 0.8302, 0.1654, 0.9996], ["N", 0.1775, 0.6722, 0.0111], ["N", 0.3375, 0.0163, 0.0119], ["N", 0.1636, 0.1603, 0.012], ["N", 0.3253, 0.49, 0.013], ["N", 0.4979, 0.8415, 0.0158], ["N", 0.5087, 0.3471, 0.015], ["N", 0.667, 0.6707, 0.0162], ["N", 0.8239, 0.9931, 0.0112], ["N", 0.6668, 0.1644, 0.0145], ["N", 0.8383, 0.5005, 0.015], ["N", 0.9953, 0.8246, 0.0108], ["N", 0.9952, 0.3343, 0.0132], ["Ga", 0.1685, 0.6674, 0.0533], ["Ga", 0.3345, 0.0029, 0.0535], ["Ga", 0.1669, 0.1655, 0.0536], ["Ga", 0.3322, 0.4985, 0.0542], ["Ga", 0.5, 0.8346, 0.0554], ["Ga", 0.5003, 0.3347, 0.0551], ["Ga", 0.6668, 0.6671, 0.0558], ["Ga", 0.8316, 0.9988, 0.0534], ["Ga", 0.6667, 0.1652, 0.055], ["Ga", 0.8348, 0.5006, 0.0551], ["Ga", 0.9993, 0.832, 0.0533], ["Ga", 0.9992, 0.3338, 0.0541], ["N", 0.0, 0.5, 0.0677], ["N", 0.1667, 0.8333, 0.0677], ["N", 0.0, 0.0, 0.0677], ["N", 0.1667, 0.3333, 0.0677], ["N", 0.3333, 0.6667, 0.0677], ["N", 0.3333, 0.1667, 0.0677], ["N", 0.5, 0.5, 0.0677], ["N", 0.6667, 0.8333, 0.0677], ["N", 0.5, 0.0, 0.0677], ["N", 0.6667, 0.3333, 0.0677], ["N", 0.8333, 0.6667, 0.0677], ["N", 0.8333, 0.1667, 0.0677], ["Ga", 0.0, 0.5, 0.1087], ["Ga", 0.1667, 0.8333, 0.1087], ["Ga", 0.0, 0.0, 0.1087], ["Ga", 0.1667, 0.3333, 0.1087], ["Ga", 0.3333, 0.6667, 0.1087], ["Ga", 0.3333, 0.1667, 0.1087], ["Ga", 0.5, 0.5, 0.1087], ["Ga", 0.6667, 0.8333, 0.1087], ["Ga", 0.5, 0.0, 0.1087], ["Ga", 0.6667, 0.3333, 0.1087], ["Ga", 0.8333, 0.6667, 0.1087], ["Ga", 0.8333, 0.1667, 0.1087], ["N", 0.1667, 0.6667, 0.1221], ["N", 0.3333, 1.0, 0.1221], ["N", 0.1667, 0.1667, 0.1221], ["N", 0.3333, 0.5, 0.1221], ["N", 0.5, 0.8333, 0.1221], ["N", 0.5, 0.3333, 0.1221], ["N", 0.6667, 0.6667, 0.1221], ["N", 0.8333, 1.0, 0.1221], ["N", 0.6667, 0.1667, 0.1221], ["N", 0.8333, 0.5, 0.1221], ["N", 0.0, 0.8333, 0.1221], ["N", 1.0, 0.3333, 0.1221], ["Ga", 0.1667, 0.6667, 0.163], ["Ga", 0.3333, 1.0, 0.163], ["Ga", 0.1667, 0.1667, 0.163], ["Ga", 0.3333, 0.5, 0.163], ["Ga", 0.5, 0.8333, 0.163], ["Ga", 0.5, 0.3333, 0.163], ["Ga", 0.6667, 0.6667, 0.163], ["Ga", 0.8333, 1.0, 0.163], ["Ga", 0.6667, 0.1667, 0.163], ["Ga", 0.8333, 0.5, 0.163], ["Ga", 0.0, 0.8333, 0.163], ["Ga", 1.0, 0.3333, 0.163], ["N", 0.0, 0.5, 0.1764], ["N", 0.1667, 0.8333, 0.1764], ["N", 0.0, 0.0, 0.1764], ["N", 0.1667, 0.3333, 0.1764], ["N", 0.3333, 0.6667, 0.1764], ["N", 0.3333, 0.1667, 0.1764], ["N", 0.5, 0.5, 0.1764], ["N", 0.6667, 0.8333, 0.1764], ["N", 0.5, 0.0, 0.1764], ["N", 0.6667, 0.3333, 0.1764], ["N", 0.8333, 0.6667, 0.1764], ["N", 0.8333, 0.1667, 0.1764], ["Ga", 0.0, 0.5, 0.2174], ["Ga", 0.1667, 0.8333, 0.2174], ["Ga", 0.0, 0.0, 0.2174], ["Ga", 0.1667, 0.3333, 0.2174], ["Ga", 0.3333, 0.6667, 0.2174], ["Ga", 0.3333, 0.1667, 0.2174], ["Ga", 0.5, 0.5, 0.2174], ["Ga", 0.6667, 0.8333, 0.2174], ["Ga", 0.5, 0.0, 0.2174], ["Ga", 0.6667, 0.3333, 0.2174], ["Ga", 0.8333, 0.6667, 0.2174], ["Ga", 0.8333, 0.1667, 0.2174], ["N", 0.1667, 0.6667, 0.2308], ["N", 0.3333, 1.0, 0.2308], ["N", 0.1667, 0.1667, 0.2308], ["N", 0.3333, 0.5, 0.2308], ["N", 0.5, 0.8333, 0.2308], ["N", 0.5, 0.3333, 0.2308], ["N", 0.6667, 0.6667, 0.2308], ["N", 0.8333, 1.0, 0.2308], ["N", 0.6667, 0.1667, 0.2308], ["N", 0.8333, 0.5, 0.2308], ["N", 0.0, 0.8333, 0.2308], ["N", 1.0, 0.3333, 0.2308], ["H", 0.3333, 1.0, 0.2521], ["H", 0.1667, 0.1667, 0.2521], ["H", 0.3333, 0.5, 0.2521], ["H", 0.5, 0.8333, 0.2521], ["H", 0.6667, 0.6667, 0.2521], ["H", 0.6667, 0.1667, 0.2521], ["H", 0.8333, 0.5, 0.2521], ["H", 0.0, 0.8333, 0.2521], ["H", 1.0, 0.3333, 0.2521], ["Ta", 0.0951, 0.9716, 0.8712], ["Ta", 0.2836, 0.2099, 0.8193], ["O", 0.6353, 0.3145, 0.6249], ["O", 0.0342, 0.0035, 0.6243], ["Ta", 0.8448, 0.3511, 0.9429], ["O", 0.7987, 0.64, 0.6268], ["O", 0.7274, 0.3812, 0.8486], ["O", 0.7401, 0.5212, 0.738], ["La", 0.9889, 0.1342, 0.9272], ["Ta", 0.3609, 0.8224, 0.6487], ["Ta", 0.0918, 0.4367, 0.8789], ["O", 0.2386, 0.8226, 0.8195], ["Ta", 0.4696, 0.7095, 0.7536], ["La", 0.8566, 0.5742, 0.8824], ["La", 0.7937, 0.808, 0.6971], ["N", 0.4708, 0.3733, 0.8207], ["N", 0.4164, 0.1406, 0.7275], ["O", 0.2416, 0.5427, 0.8542], ["Ta", 0.0045, 0.6341, 0.661], ["O", 0.0081, 0.7867, 0.8494], ["O", 0.9677, 0.3222, 0.6812], ["O", 0.935, 0.3195, 0.9091], ["N", 0.5567, 0.5983, 0.7625], ["N", 0.1563, 0.2785, 0.8224], ["La", 0.8385, 0.3886, 0.716], ["O", 0.7559, 0.0133, 0.9056], ["N", 0.4931, 0.7295, 0.8842], ["N", 0.9384, 0.9907, 0.8041], ["O", 0.5233, 0.3139, 0.6724], ["N", 0.4932, 0.6809, 0.9706], ["O", 0.6697, 0.599, 0.8558], ["O", 0.8954, 0.2219, 0.8005], ["La", 0.5551, 0.9873, 0.7096], ["O", 0.816, 0.4853, 0.6695], ["O", 0.5176, 0.4829, 0.9148], ["O", 0.6588, 0.1614, 0.6726], ["N", 0.3663, 0.6974, 0.6238], ["N", 0.9805, 0.5149, 0.9588], ["O", 0.4536, 0.9716, 0.8996], ["La", 0.4885, 0.3969, 0.7166], ["O", 0.8764, 0.7759, 0.8986], ["Ta", 0.7469, 0.647, 0.7648], ["La", 0.9682, 0.7765, 0.943], ["La", 0.7404, 0.8493, 0.8695], ["N", 0.8416, 0.0306, 0.6823], ["N", 0.4131, 0.2936, 0.9596], ["O", 0.7513, 0.1679, 0.7351], ["Ta", 0.6626, 0.4784, 0.8273], ["N", 0.7335, 0.5916, 0.9634], ["O", 0.0895, 0.6039, 0.8876], ["O", 0.3377, 0.1434, 0.6259], ["Ta", 0.0562, 0.0084, 0.7704], ["O", 0.2934, 0.3795, 0.7004], ["N", 0.6186, 0.5903, 0.6801], ["La", 0.3329, 0.9396, 0.7749], ["O", 0.1977, 0.8477, 0.6262], ["O", 0.0058, 0.5571, 0.6256], ["O", 0.6365, 0.8448, 0.7293], ["La", 0.7256, 0.1769, 0.8764], ["Ta", 0.1827, 0.6527, 0.7142], ["La", 0.3325, 0.7882, 0.8669], ["Ta", 0.0435, 0.7302, 0.813], ["O", 0.1341, 0.3006, 0.9615], ["O", 0.7469, 0.0372, 0.8444], ["O", 0.4952, 0.9892, 0.9614], ["O", 0.3164, 0.6362, 0.7786], ["N", 0.2596, 0.0893, 0.8509], ["O", 0.4985, 0.0078, 0.6254], ["Ta", 0.6124, 0.4287, 0.9428], ["O", 0.3598, 0.6462, 0.7211], ["N", 0.2455, 0.1064, 0.7845], ["N", 0.987, 0.0563, 0.8676], ["N", 0.3503, 0.9996, 0.6717], ["O", 0.9985, 0.621, 0.7055], ["O", 0.5191, 0.8984, 0.769], ["Ta", 0.8289, 0.1667, 0.6619], ["O", 0.1815, 0.097, 0.6802], ["N", 0.2646, 0.8434, 0.7277], ["O", 0.1011, 0.9956, 0.73], ["La", 0.7725, 0.0371, 0.7686], ["N", 0.7286, 0.3915, 0.9152], ["Ta", 0.9542, 0.1355, 0.8288], ["O", 0.9537, 0.3102, 0.8552], ["La", 0.3635, 0.0594, 0.9354], ["O", 0.9603, 0.9673, 0.9599], ["N", 0.1993, 0.6645, 0.6729], ["O", 0.8358, 0.1832, 0.9599], ["La", 0.3393, 0.5099, 0.6563], ["O", 0.0714, 0.8224, 0.7783], ["La", 0.0755, 0.2043, 0.7075], ["Ta", 0.6567, 0.5016, 0.6507], ["O", 0.1903, 0.8758, 0.9605], ["O", 0.2045, 0.3821, 0.8997], ["La", 0.4225, 0.4995, 0.8703], ["O", 0.853, 0.8346, 0.753], ["N", 0.0092, 0.8098, 0.6677], ["O", 0.1482, 0.9903, 0.9095], ["O", 0.0206, 0.556, 0.8118], ["La", 0.5585, 0.8705, 0.9307], ["Ta", 0.4919, 0.1594, 0.6487], ["La", 0.1077, 0.4305, 0.7874], ["O", 0.4981, 0.8351, 0.6729], ["La", 0.3334, 0.4671, 0.9436], ["O", 0.5084, 0.4885, 0.6259], ["Ta", 0.1472, 0.9745, 0.6486], ["Ta", 0.2609, 0.0066, 0.7092], ["N", 0.801, 0.6105, 0.8011], ["O", 0.0747, 0.4801, 0.7373], ["O", 0.8397, 0.1506, 0.6236], ["O", 0.1899, 0.3576, 0.6272], ["O", 0.0242, 0.1539, 0.7561], ["O", 0.6745, 0.309, 0.9656]]}, "structure_after_r2scan": {"lattice_angstrom": [[9.567, 5.524, 0.0], [-9.567, 5.524, 0.0], [0.0, 0.0, 47.795]], "sites_fractional": [["Ga", 0.0024, 0.5047, 0.5889], ["Ga", 0.1711, 0.8307, 0.5873], ["Ga", 0.0054, 0.0004, 0.5868], ["Ga", 0.1688, 0.3353, 0.5898], ["Ga", 0.3357, 0.6648, 0.5865], ["Ga", 0.3339, 0.1659, 0.587], ["Ga", 0.4978, 0.496, 0.5874], ["Ga", 0.6668, 0.8329, 0.5803], ["Ga", 0.5023, 0.0016, 0.5863], ["Ga", 0.6662, 0.3318, 0.5867], ["Ga", 0.8326, 0.663, 0.5887], ["Ga", 0.8371, 0.1689, 0.5859], ["N", 0.1691, 0.6661, 0.5733], ["N", 0.3346, 0.9996, 0.5733], ["N", 0.169, 0.169, 0.574], ["N", 0.3354, 0.4988, 0.5733], ["N", 0.503, 0.8371, 0.5723], ["N", 0.4995, 0.3315, 0.5733], ["N", 0.6667, 0.665, 0.5739], ["N", 0.8375, 0.9993, 0.5735], ["N", 0.6691, 0.1667, 0.5734], ["N", 0.8329, 0.4986, 0.574], ["N", 0.0006, 0.829, 0.5747], ["N", 0.0033, 0.3378, 0.5746], ["Ga", 0.1664, 0.6663, 0.5329], ["Ga", 0.333, 0.0, 0.5328], ["Ga", 0.1679, 0.1684, 0.5332], ["Ga", 0.3331, 0.4991, 0.5331], ["Ga", 0.4986, 0.8338, 0.5317], ["Ga", 0.4996, 0.3328, 0.5328], ["Ga", 0.6666, 0.6643, 0.5324], ["Ga", 0.8356, 0.0014, 0.532], ["Ga", 0.6668, 0.167, 0.5327], ["Ga", 0.8338, 0.4997, 0.5333], ["Ga", 0.0001, 0.8321, 0.5334], ["Ga", 0.002, 0.3356, 0.5336], ["N", 0.0, 0.5, 0.5193], ["N", 0.1667, 0.8333, 0.5193], ["N", 0.0, 0.0, 0.5193], ["N", 0.1667, 0.3333, 0.5193], ["N", 0.3333, 0.6667, 0.5193], ["N", 0.3333, 0.1667, 0.5193], ["N", 0.5, 0.5, 0.5193], ["N", 0.6667, 0.8333, 0.5193], ["N", 0.5, 0.0, 0.5193], ["N", 0.6667, 0.3333, 0.5193], ["N", 0.8333, 0.6667, 0.5193], ["N", 0.8333, 0.1667, 0.5193], ["Ga", 0.0, 0.5, 0.4784], ["Ga", 0.1667, 0.8333, 0.4784], ["Ga", 0.0, 0.0, 0.4784], ["Ga", 0.1667, 0.3333, 0.4784], ["Ga", 0.3333, 0.6667, 0.4784], ["Ga", 0.3333, 0.1667, 0.4784], ["Ga", 0.5, 0.5, 0.4784], ["Ga", 0.6667, 0.8333, 0.4784], ["Ga", 0.5, 0.0, 0.4784], ["Ga", 0.6667, 0.3333, 0.4784], ["Ga", 0.8333, 0.6667, 0.4784], ["Ga", 0.8333, 0.1667, 0.4784], ["N", 0.1667, 0.6667, 0.465], ["N", 0.3333, 1.0, 0.465], ["N", 0.1667, 0.1667, 0.465], ["N", 0.3333, 0.5, 0.465], ["N", 0.5, 0.8333, 0.465], ["N", 0.5, 0.3333, 0.465], ["N", 0.6667, 0.6667, 0.465], ["N", 0.8333, 1.0, 0.465], ["N", 0.6667, 0.1667, 0.465], ["N", 0.8333, 0.5, 0.465], ["N", 0.0, 0.8333, 0.465], ["N", 1.0, 0.3333, 0.465], ["Ga", 0.1667, 0.6667, 0.424], ["Ga", 0.3333, 1.0, 0.424], ["Ga", 0.1667, 0.1667, 0.424], ["Ga", 0.3333, 0.5, 0.424], ["Ga", 0.5, 0.8333, 0.424], ["Ga", 0.5, 0.3333, 0.424], ["Ga", 0.6667, 0.6667, 0.424], ["Ga", 0.8333, 1.0, 0.424], ["Ga", 0.6667, 0.1667, 0.424], ["Ga", 0.8333, 0.5, 0.424], ["Ga", 0.0, 0.8333, 0.424], ["Ga", 1.0, 0.3333, 0.424], ["N", 0.0, 0.5, 0.4106], ["N", 0.1667, 0.8333, 0.4106], ["N", 0.0, 0.0, 0.4106], ["N", 0.1667, 0.3333, 0.4106], ["N", 0.3333, 0.6667, 0.4106], ["N", 0.3333, 0.1667, 0.4106], ["N", 0.5, 0.5, 0.4106], ["N", 0.6667, 0.8333, 0.4106], ["N", 0.5, 0.0, 0.4106], ["N", 0.6667, 0.3333, 0.4106], ["N", 0.8333, 0.6667, 0.4106], ["N", 0.8333, 0.1667, 0.4106], ["Ga", 0.0, 0.5, 0.3697], ["Ga", 0.1667, 0.8333, 0.3697], ["Ga", 0.0, 0.0, 0.3697], ["Ga", 0.1667, 0.3333, 0.3697], ["Ga", 0.3333, 0.6667, 0.3697], ["Ga", 0.3333, 0.1667, 0.3697], ["Ga", 0.5, 0.5, 0.3697], ["Ga", 0.6667, 0.8333, 0.3697], ["Ga", 0.5, 0.0, 0.3697], ["Ga", 0.6667, 0.3333, 0.3697], ["Ga", 0.8333, 0.6667, 0.3697], ["Ga", 0.8333, 0.1667, 0.3697], ["N", 0.1667, 0.6667, 0.3563], ["N", 0.3333, 1.0, 0.3563], ["N", 0.1667, 0.1667, 0.3563], ["N", 0.3333, 0.5, 0.3563], ["N", 0.5, 0.8333, 0.3563], ["N", 0.5, 0.3333, 0.3563], ["N", 0.6667, 0.6667, 0.3563], ["N", 0.8333, 1.0, 0.3563], ["N", 0.6667, 0.1667, 0.3563], ["N", 0.8333, 0.5, 0.3563], ["N", 0.0, 0.8333, 0.3563], ["N", 1.0, 0.3333, 0.3563], ["H", 0.3333, 1.0, 0.3349], ["H", 0.1667, 0.1667, 0.3349], ["H", 0.3333, 0.5, 0.3349], ["H", 0.5, 0.8333, 0.3349], ["H", 0.6667, 0.6667, 0.3349], ["H", 0.6667, 0.1667, 0.3349], ["H", 0.8333, 0.5, 0.3349], ["H", 0.0, 0.8333, 0.3349], ["H", 1.0, 0.3333, 0.3349], ["Ga", 0.0025, 0.5065, 0.9983], ["Ga", 0.1759, 0.8423, 0.9991], ["Ga", 0.9907, 0.9924, 0.9985], ["Ga", 0.1522, 0.3222, 0.0001], ["Ga", 0.3498, 0.6706, 0.9995], ["Ga", 0.346, 0.1933, 0.9975], ["Ga", 0.5026, 0.5104, 0.0009], ["Ga", 0.6434, 0.8166, 0.9997], ["Ga", 0.4993, 0.0033, 0.9999], ["Ga", 0.6688, 0.3326, 0.0043], ["Ga", 0.8145, 0.6507, 0.0003], ["Ga", 0.8291, 0.1651, 0.9995], ["N", 0.1762, 0.6718, 0.0111], ["N", 0.337, 0.0154, 0.0121], ["N", 0.1626, 0.1601, 0.012], ["N", 0.3239, 0.4895, 0.0131], ["N", 0.4969, 0.841, 0.0158], ["N", 0.5077, 0.3455, 0.0153], ["N", 0.6647, 0.6694, 0.0159], ["N", 0.8227, 0.9928, 0.0114], ["N", 0.6657, 0.1637, 0.0145], ["N", 0.8364, 0.5005, 0.0149], ["N", 0.9942, 0.8243, 0.0109], ["N", 0.9944, 0.334, 0.0132], ["Ga", 0.1684, 0.6673, 0.0531], ["Ga", 0.3346, 0.003, 0.0534], ["Ga", 0.1667, 0.1655, 0.0534], ["Ga", 0.3318, 0.4983, 0.0542], ["Ga", 0.4999, 0.8347, 0.0553], ["Ga", 0.5002, 0.3344, 0.0552], ["Ga", 0.6667, 0.6672, 0.0556], ["Ga", 0.8311, 0.9986, 0.0533], ["Ga", 0.6665, 0.165, 0.0548], ["Ga", 0.8346, 0.5007, 0.0549], ["Ga", 0.999, 0.8318, 0.0531], ["Ga", 0.9991, 0.3338, 0.054], ["N", 0.0, 0.5, 0.0677], ["N", 0.1667, 0.8333, 0.0677], ["N", 0.0, 0.0, 0.0677], ["N", 0.1667, 0.3333, 0.0677], ["N", 0.3333, 0.6667, 0.0677], ["N", 0.3333, 0.1667, 0.0677], ["N", 0.5, 0.5, 0.0677], ["N", 0.6667, 0.8333, 0.0677], ["N", 0.5, 0.0, 0.0677], ["N", 0.6667, 0.3333, 0.0677], ["N", 0.8333, 0.6667, 0.0677], ["N", 0.8333, 0.1667, 0.0677], ["Ga", 0.0, 0.5, 0.1087], ["Ga", 0.1667, 0.8333, 0.1087], ["Ga", 0.0, 0.0, 0.1087], ["Ga", 0.1667, 0.3333, 0.1087], ["Ga", 0.3333, 0.6667, 0.1087], ["Ga", 0.3333, 0.1667, 0.1087], ["Ga", 0.5, 0.5, 0.1087], ["Ga", 0.6667, 0.8333, 0.1087], ["Ga", 0.5, 0.0, 0.1087], ["Ga", 0.6667, 0.3333, 0.1087], ["Ga", 0.8333, 0.6667, 0.1087], ["Ga", 0.8333, 0.1667, 0.1087], ["N", 0.1667, 0.6667, 0.1221], ["N", 0.3333, 1.0, 0.1221], ["N", 0.1667, 0.1667, 0.1221], ["N", 0.3333, 0.5, 0.1221], ["N", 0.5, 0.8333, 0.1221], ["N", 0.5, 0.3333, 0.1221], ["N", 0.6667, 0.6667, 0.1221], ["N", 0.8333, 1.0, 0.1221], ["N", 0.6667, 0.1667, 0.1221], ["N", 0.8333, 0.5, 0.1221], ["N", 0.0, 0.8333, 0.1221], ["N", 1.0, 0.3333, 0.1221], ["Ga", 0.1667, 0.6667, 0.163], ["Ga", 0.3333, 1.0, 0.163], ["Ga", 0.1667, 0.1667, 0.163], ["Ga", 0.3333, 0.5, 0.163], ["Ga", 0.5, 0.8333, 0.163], ["Ga", 0.5, 0.3333, 0.163], ["Ga", 0.6667, 0.6667, 0.163], ["Ga", 0.8333, 1.0, 0.163], ["Ga", 0.6667, 0.1667, 0.163], ["Ga", 0.8333, 0.5, 0.163], ["Ga", 0.0, 0.8333, 0.163], ["Ga", 1.0, 0.3333, 0.163], ["N", 0.0, 0.5, 0.1764], ["N", 0.1667, 0.8333, 0.1764], ["N", 0.0, 0.0, 0.1764], ["N", 0.1667, 0.3333, 0.1764], ["N", 0.3333, 0.6667, 0.1764], ["N", 0.3333, 0.1667, 0.1764], ["N", 0.5, 0.5, 0.1764], ["N", 0.6667, 0.8333, 0.1764], ["N", 0.5, 0.0, 0.1764], ["N", 0.6667, 0.3333, 0.1764], ["N", 0.8333, 0.6667, 0.1764], ["N", 0.8333, 0.1667, 0.1764], ["Ga", 0.0, 0.5, 0.2174], ["Ga", 0.1667, 0.8333, 0.2174], ["Ga", 0.0, 0.0, 0.2174], ["Ga", 0.1667, 0.3333, 0.2174], ["Ga", 0.3333, 0.6667, 0.2174], ["Ga", 0.3333, 0.1667, 0.2174], ["Ga", 0.5, 0.5, 0.2174], ["Ga", 0.6667, 0.8333, 0.2174], ["Ga", 0.5, 0.0, 0.2174], ["Ga", 0.6667, 0.3333, 0.2174], ["Ga", 0.8333, 0.6667, 0.2174], ["Ga", 0.8333, 0.1667, 0.2174], ["N", 0.1667, 0.6667, 0.2308], ["N", 0.3333, 1.0, 0.2308], ["N", 0.1667, 0.1667, 0.2308], ["N", 0.3333, 0.5, 0.2308], ["N", 0.5, 0.8333, 0.2308], ["N", 0.5, 0.3333, 0.2308], ["N", 0.6667, 0.6667, 0.2308], ["N", 0.8333, 1.0, 0.2308], ["N", 0.6667, 0.1667, 0.2308], ["N", 0.8333, 0.5, 0.2308], ["N", 0.0, 0.8333, 0.2308], ["N", 1.0, 0.3333, 0.2308], ["H", 0.3333, 1.0, 0.2521], ["H", 0.1667, 0.1667, 0.2521], ["H", 0.3333, 0.5, 0.2521], ["H", 0.5, 0.8333, 0.2521], ["H", 0.6667, 0.6667, 0.2521], ["H", 0.6667, 0.1667, 0.2521], ["H", 0.8333, 0.5, 0.2521], ["H", 0.0, 0.8333, 0.2521], ["H", 1.0, 0.3333, 0.2521], ["Ta", 0.0829, 0.9587, 0.8729], ["Ta", 0.2789, 0.1956, 0.8217], ["O", 0.6362, 0.314, 0.6248], ["O", 0.0372, 0.0026, 0.6243], ["Ta", 0.8448, 0.3503, 0.9431], ["O", 0.7956, 0.6387, 0.6264], ["O", 0.727, 0.3786, 0.8487], ["O", 0.7414, 0.5253, 0.7377], ["La", 0.9886, 0.1317, 0.9262], ["Ta", 0.3644, 0.8222, 0.6488], ["Ta", 0.0891, 0.4324, 0.8788], ["O", 0.2343, 0.8109, 0.8192], ["Ta", 0.4727, 0.711, 0.7533], ["La", 0.8551, 0.5687, 0.8819], ["La", 0.7963, 0.8098, 0.6965], ["N", 0.4645, 0.3633, 0.8231], ["N", 0.4196, 0.1404, 0.7279], ["O", 0.2371, 0.5379, 0.8536], ["Ta", 0.0063, 0.6319, 0.6611], ["O", 0.0079, 0.7772, 0.8491], ["O", 0.97, 0.3238, 0.6812], ["O", 0.9318, 0.3169, 0.9091], ["N", 0.56, 0.6025, 0.7638], ["N", 0.157, 0.2711, 0.8248], ["La", 0.8414, 0.3898, 0.7162], ["O", 0.753, 0.0067, 0.9058], ["N", 0.4884, 0.7259, 0.8839], ["N", 0.937, 0.9866, 0.8042], ["O", 0.5227, 0.3147, 0.6721], ["N", 0.4895, 0.6814, 0.9704], ["O", 0.6665, 0.5941, 0.8555], ["O", 0.899, 0.2193, 0.8008], ["La", 0.5591, 0.9915, 0.7099], ["O", 0.8151, 0.4859, 0.6696], ["O", 0.5149, 0.4761, 0.9143], ["O", 0.6605, 0.1638, 0.6727], ["N", 0.3722, 0.6978, 0.6239], ["N", 0.9798, 0.515, 0.9589], ["O", 0.4504, 0.9715, 0.8996], ["La", 0.4899, 0.3984, 0.7167], ["O", 0.891, 0.7823, 0.8966], ["Ta", 0.7499, 0.6504, 0.765], ["La", 0.9703, 0.779, 0.9426], ["La", 0.7338, 0.8435, 0.8689], ["N", 0.8432, 0.0327, 0.6817], ["N", 0.4161, 0.2957, 0.9601], ["O", 0.7608, 0.1684, 0.7348], ["Ta", 0.659, 0.4722, 0.8272], ["N", 0.7353, 0.5965, 0.9625], ["O", 0.0884, 0.6004, 0.8883], ["O", 0.3387, 0.1423, 0.6261], ["Ta", 0.0606, 0.0088, 0.7713], ["O", 0.2921, 0.3751, 0.7007], ["N", 0.6177, 0.5904, 0.68], ["La", 0.3294, 0.9273, 0.7755], ["O", 0.2003, 0.8464, 0.6263], ["O", 0.0058, 0.5523, 0.6257], ["O", 0.6382, 0.845, 0.7291], ["La", 0.7221, 0.1717, 0.8764], ["Ta", 0.1884, 0.6516, 0.714], ["La", 0.3229, 0.7827, 0.866], ["Ta", 0.0369, 0.7193, 0.8123], ["O", 0.1347, 0.3007, 0.9613], ["O", 0.7438, 0.0328, 0.8443], ["O", 0.4932, 0.9889, 0.9612], ["O", 0.3152, 0.6412, 0.7773], ["N", 0.2522, 0.0714, 0.8527], ["O", 0.4996, 0.0077, 0.6254], ["Ta", 0.6133, 0.4297, 0.9428], ["O", 0.3641, 0.6428, 0.7205], ["N", 0.247, 0.0976, 0.7867], ["N", 0.9816, 0.0497, 0.8679], ["N", 0.3512, 0.9984, 0.6717], ["O", 0.0034, 0.6183, 0.7047], ["O", 0.5247, 0.9005, 0.7691], ["Ta", 0.8309, 0.1694, 0.6616], ["O", 0.1769, 0.0887, 0.6808], ["N", 0.2669, 0.8413, 0.7275], ["O", 0.1045, 0.9943, 0.7312], ["La", 0.7764, 0.0331, 0.7685], ["N", 0.7264, 0.3892, 0.9154], ["Ta", 0.9556, 0.1317, 0.829], ["O", 0.9508, 0.3056, 0.8554], ["La", 0.3623, 0.0597, 0.9345], ["O", 0.9555, 0.9651, 0.9601], ["N", 0.2037, 0.6651, 0.6727], ["O", 0.8336, 0.1827, 0.9602], ["La", 0.3371, 0.5065, 0.6564], ["O", 0.0672, 0.8173, 0.7783], ["La", 0.0732, 0.2027, 0.7081], ["Ta", 0.6561, 0.5005, 0.6506], ["O", 0.1898, 0.875, 0.9607], ["O", 0.2008, 0.3752, 0.8994], ["La", 0.4155, 0.4916, 0.869], ["O", 0.855, 0.8399, 0.7537], ["N", 0.0086, 0.8056, 0.6669], ["O", 0.1428, 0.9991, 0.9113], ["O", 0.018, 0.5468, 0.8093], ["La", 0.5517, 0.8656, 0.9298], ["Ta", 0.4935, 0.1587, 0.6491], ["La", 0.1106, 0.4236, 0.786], ["O", 0.5019, 0.839, 0.6729], ["La", 0.3347, 0.4658, 0.943], ["O", 0.5056, 0.4848, 0.6258], ["Ta", 0.149, 0.9724, 0.6489], ["Ta", 0.2642, 0.0068, 0.7098], ["N", 0.7994, 0.6071, 0.8012], ["O", 0.0772, 0.4777, 0.7371], ["O", 0.8398, 0.151, 0.6233], ["O", 0.1868, 0.3559, 0.6271], ["O", 0.0377, 0.1618, 0.7573], ["O", 0.6753, 0.3118, 0.9659]]}, "definitions": "The barrier for holes is the channel's valence edge less the insulator's, and that for electrons is the insulator's conduction edge less the channel's. By our own rule, the glass's valence edge passes over one filled level for every 20 anions, which in oxides usually puts it 0.2 to 0.7 eV under the highest, and with nitrogen can put it further. Its conduction edge passes over up to as many empty levels that are spread over fewer than ten atoms.", "run_times": ["r²SCAN and HSE06 on the channel's crystal (4 atoms): 11 s on 16 vCPUs (Intel Xeon).", "melt, quench and vibrations of the glass with PET-MAD, 6 runs (93 atoms): 2,244 to 2,349 s each on 4 vCPUs (AMD EPYC).", "r²SCAN relaxation of the glass in the DFT code, 6 runs (93 atoms): 164 to 508 s each on 16 vCPUs (AMD EPYC, Intel Xeon).", "levels of the glass in the DFT code, once with HSE06 and twice with dielectric-dependent PBE0, 6 runs (93 atoms): 208 to 1,402 s each on 16 vCPUs (AMD EPYC, Intel Xeon).", "melt and quench of the insulator on the channel with PET-MAD, 10 runs (280 atoms): 1,127 to 1,968 s each on 16 vCPUs (AMD EPYC).", "r²SCAN relaxation of the stack in the DFT code, 10 runs (370 atoms): 509 to 1,517 s each on 16 vCPUs (AMD EPYC, Intel Xeon)."]}